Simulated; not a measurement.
{"formula": "Sr3(BO3)P", "space_group": "P6_3/mmc", "property": "Seebeck coefficient against doping and temperature", "of": {"carriers": "holes"}, "method": {"name": "Boltzmann equation at a constant relaxation time, on HSE06's bands with spin–orbit coupling, as our own script fitted them to its levels and r²SCAN's", "program": "The DFT code and BoltzTraP2 26.3.1", "known_error": "In our only tests with gaps over 1 eV in r²SCAN, on three oxides and TiCoSb, whose gaps reach 2.2 eV, it fell short of all 14 measured coefficients, typically by a third. Our checks add no k-points between the lines that a note describes, so a value can occasionally be off by several times what they show, above all where many bands cross near an edge, as in a supercell."}, "notes": ["Each mass is that of one parabolic band with as many holes and the same conductivity or Seebeck coefficient.", "While one sign of carrier conducts, the coefficient depends on how the relaxation time changes with energy, and not on its length. The second set of values has scattering in proportion to the density of states, which in doped crystals missed measurements by more, nearly always falling short, and sometimes had the wrong sign.", "The highest power factor is sought among the dopings of 10¹⁷ to 10²¹ per cm³ that give the coefficient the carriers' own sign, and leave the Fermi level within 0.5 eV of the gap.", "Doping only moves the Fermi level in the static crystal's bands, which is crude at 10²¹ per cm³. Phonon drag and polarons are left out, and whether the crystal can be so doped or so heated isn't calculated.", "The remaining notes are on the crystal's structure and ground state.", "The gap in r²SCAN is typically 20 to 30% too narrow, by our tests."], "caution": "Some of these results are doubtful; see the notes after them.", "values": {"net_doping_per_cm3": [1e+18, 1e+19, 1e+20, 1e+21], "seebeck_coefficient_microvolt_per_K": {"300 K": [695, 497, 298, 97], "600 K": [738, 540, 341, 136], "900 K": [769, 571, 372, 173]}, "seebeck_coefficient_with_scattering_by_density_of_states_microvolt_per_K": {"300 K": [708, 510, 311, 107], "600 K": [738, 540, 340, 127], "900 K": [753, 555, 355, 148]}, "seebeck_coefficient_by_axis_microvolt_per_K": {"a": {"300 K": [689, 490, 291, 87], "600 K": [755, 557, 359, 174], "900 K": [835, 637, 440, 257]}, "c": {"300 K": [696, 497, 298, 98], "600 K": [737, 538, 339, 134], "900 K": [764, 565, 367, 166]}}, "conductivity_over_relaxation_time_1e18_per_ohm_m_s": {"300 K": [0.026, 0.26, 2.6, 26], "600 K": [0.025, 0.25, 2.5, 23], "900 K": [0.021, 0.21, 2.1, 19]}, "conductivity_over_relaxation_time_by_axis_1e18_per_ohm_m_s": {"a": {"300 K": [0.0024, 0.024, 0.24, 2.3], "600 K": [0.0023, 0.023, 0.23, 2.2], "900 K": [0.0023, 0.023, 0.23, 2.4]}, "c": {"300 K": [0.073, 0.73, 7.3, 75], "600 K": [0.069, 0.69, 6.9, 66], "900 K": [0.058, 0.58, 5.7, 52]}}, "fermi_level_below_the_valence_band_top_eV": {"300 K": [-0.16, -0.1, -0.03, 0.06], "600 K": [-0.35, -0.23, -0.11, 0.04], "900 K": [-0.56, -0.38, -0.2, 0.0]}, "conductivity_mass_in_electron_masses": {"300 K": [1.1, 1.1, 1.1, 1.1], "600 K": [1.1, 1.1, 1.1, 1.2], "900 K": [1.4, 1.4, 1.4, 1.5]}, "seebeck_mass_in_electron_masses": {"300 K": [4.8, 4.8, 4.7, 3.5], "600 K": [3.3, 3.3, 3.3, 2.7], "900 K": [2.8, 2.8, 2.8, 2.5]}, "highest_power_factor_over_relaxation_time_1e10_W_per_m_K2_s": {"300 K": 33, "600 K": 48, "900 K": 57}, "doping_at_that_power_factor_per_cm3": {"300 K": 4e+20, "600 K": 6e+20, "900 K": 9e+20}, "seebeck_coefficient_at_that_power_factor_microvolt_per_K": {"300 K": 172, "600 K": 185, "900 K": 186}, "gap_of_these_bands_eV": 2.91}, "structure": {"cell": {"a": 5.262, "c": 12.742}, "sites": [["Sr", "2b", 0, 0, 0.25], ["Sr", "4f", "1/3", "2/3", 0.6009], ["B", "2c", "1/3", "2/3", 0.25], ["P", "2a", 0, 0, 0], ["O", "6h", 0.4845, 0.969, 0.25]], "relaxed_in": "r²SCAN", "starting_structure": "a measured one from the Crystallography Open Database"}, "ground_state": {"method": "r²SCAN", "program": "dft", "energy_above_hull_meV_per_atom": 0, "magnetic_order": "none"}, "notes_on_the_results": {"notes": ["The bands are r²SCAN's, corrected by a fit to HSE06's own levels at 38 k-points. Near the edges the fit misses a point that is left out of it by about 5 meV, on average.", "The bands have a gap of 2.91 eV, against a gap of 2.57 eV in r²SCAN with spin–orbit coupling.", "The sums count the calculated bands' states within 1.2 eV of the band edges, with BoltzTraP2's limit on the Fermi function's argument (fd._FD_XMAX) set to 60. For the second set, our script finds the mean squared velocity at each energy in bins of 0.005 meV, on up to eight randomly shifted k-meshes.", "BoltzTraP2 interpolated the bands from 483 k-points that symmetry leaves distinct, and misses further points near the edges by about 1 meV. The crystal's lattice planes lie up to 12.7 Å apart, so each k-point near a band edge was put on a line of 12 across the zone, at right angles to those planes. As a check, the sums were repeated with lines of half as many, and with a Fourier series that is smoother from one line to the next, each time with other random shifts. That changes the given tables of Seebeck coefficients and conductivities by 2% or less, with a coefficient's size taken as at least 86 μV/K and at most 500.", "The values without an axis are for grains of all orientations side by side. It can conduct under 5% as well in the plane of a and b as it does at best, so the coefficient there is of little use."]}, "run_times": {"this_property": ["r²SCAN+SOC single point with band energies, 9 runs (16 atoms, 50 k-points): from 7 s (bands at 3 k-points) to 47 s (bands at 107 k-points) on 16 vCPUs, summing to 4.2 min.", "Gaussian-process model of a hybrid's correction to the bands, 3 runs: 1 s each on 4 vCPUs (Intel Xeon), summing to 3 s.", "HSE06+SOC single point with band energies, 3 runs (16 atoms, 32 k-points, light settings): from 82 s (bands at 9 k-points) to 1.8 min (bands at 12 k-points) on 32 vCPUs (AMD EPYC), summing to 4.8 min.", "BoltzTraP2, band interpolation and Boltzmann transport, 3 runs (16 atoms, 12 bands): from 19 s to 27 s (both of those: 483 irreducible k-points) on 4 vCPUs (AMD EPYC), summing to 68 s.", "Together these used 3.8 vCPU-hours."]}}